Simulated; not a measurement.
{"step": "SiBr3* → SiBr2* + Br*", "face": "TaSi₂(10-12)", "about": "Part of a network of reactions for the thermal atomic layer deposition of TaSi2 on itself. The slab was cut from the crystal at rev-vdW-DF2's lattice (a = 4.800, c = 6.586 Å), and is 7.6 Å thick, with its lowest 52% of atoms held and Si outermost. In rev-vdW-DF2 it had the lowest surface energy of 24 endings of 6 low-index faces that aren't polar, each in its smallest cell, at chemical potentials midway between those of the film's equilibria with its two neighbouring solids. In rev-vdW-DF2's tests of this slab with Cl, CO and an adatom, a finer k-mesh than the energies' moved an energy of adsorption by up to 0.009 eV (0.6%), a wider cell (where the site was the same) by 0.01 eV (0.7%), and more held layers by 0.06 eV (3.8%), where the percentages are of those energies' mean size.", "method": "Plane-wave PAW DFT in our DFT code. rev-vdW-DF2 made the structures and vibrations, from starts that learned potentials proposed, and r²SCAN+rVV10, optB88-vdW and RPBE are single points on those structures. optB88-vdW is close kin to rev-vdW-DF2, so their agreement shows little, and RPBE has no dispersion, so it binds large fragments too weakly. A star marks what is adsorbed. Each fragment is alone in its cell on a clean face, where a film that grows is crowded and rough. Energies are electronic, with no zero-point energy unless they say so. The slab is Ta27Si60, with its lowest 45 atoms held, in a cell of 1.53 nm² by 25 Å, with a dipole correction. Its k-mesh is 2×2 shifted for structures and 3×3 shifted for energies, which are extrapolated from a Gaussian smearing of 0.2 eV. Each energy had a search for lower electronic states. rev-vdW-DF2's also tested for a magnet, and the other methods have spin only where it found one. Wavenumbers are with the slab held still, so by the reduced mass the stretch of a bond to one of its atoms is too low, by up to about half where that atom is much the lighter. Reactants and products are each at their lowest found, and apart, from runs that aren't among those timed here. Atoms count as bonded within 1.22 times the sum of their covalent radii plus 0.1 Å, and hollows of different stacking aren't told apart.", "search": "The learned potential PET-MAD began 18 scans and 40 guesses with the bonds half made, and refined the lowest, which it also tried at 24 other places. Another learned potential climbed from 32 copies of the lowest tops. DFT tried 3 of the lowest paths, and a lower one may exist. Moves between sites and conformers are taken to be faster than the step. One calculator jumped between all these structures, which is the likely cause of any warning on its trajectory's energy.", "known_errors": ["Against 15 barriers of small molecules on Ru, Rh, Ir and NiAl, derived from measurements (three are those of functionals that match molecular beams, one of them RPBE), the mean absolute error was 0.41 eV (46% of the mean size) in rev-vdW-DF2, 0.50 (55%) in r²SCAN+rVV10, 0.35 (39%) in optB88-vdW and 0.16 (18%) in RPBE. On average rev-vdW-DF2 put the 7 from the gas 0.56 eV (77%) too low, the 5 splittings on the surface 0.29 eV (31%) too low and the 3 recombinations 0.28 eV (22%) too high. In rev-vdW-DF2, 29 differences between them of over 0.2 eV (0.87 on average) were 58% off, and 86% had the right sign. So rev-vdW-DF2 missed our pass mark (0.2 eV and 25%, with differences under 50% off and 85% right in sign). RPBE met it. Trends between faces are barely tested. No measured case had a halogen, a precursor or a large ligand, or was on Mo or a silicide.", "A random 162 steps were searched again on PET-MAD alone, about three times as hard and from another seed. In rev-vdW-DF2 its top was over 0.1 eV lower (about 14% of a typical barrier) in 24, and that much higher in 11. Only 10 of the lower ones were converged saddles that lead to the products, and those were at most 0.5 eV lower.", "As a test of the program alone, VASP made r²SCAN+rVV10 single points on the same structures for 1099 steps of smaller fragments without spin. Its barriers differed from our DFT code's by a mean 0.004 eV (0.6% of their mean size), and by at most 0.03."], "outcome": "The top is a saddle that was converged on DFT's forces, with a negative curvature along its mode. DFT relaxations from its two sides gave the structures before and after it. Those could stop at 0.05 eV/Å, so either may be a shelf and no true minimum.", "top_above_the_reactants_eV": {"rev-vdW-DF2": 0.16, "r²SCAN+rVV10": 0.17, "optB88-vdW": 0.16, "RPBE": 0.17, "range": "0.01 eV, 6% of their mean size (0.01 eV without RPBE)"}, "reaction_energy_eV": {"rev-vdW-DF2": -0.3, "r²SCAN+rVV10": -0.39, "optB88-vdW": -0.3, "RPBE": -0.25, "range": "0.14 eV, 45% of their mean size (0.09 eV without RPBE)", "signs": "agree"}, "rates": {"about": "By transition-state theory, at kT/h over the highest in free energy of the top and the two sides, with no tunnelling, diffusion or count of equivalent paths. Where two fragments meet, a constant is per site, and is to be multiplied by both coverages. The adsorbate's atoms vibrate harmonically on a rigid slab, with imaginary modes and those under 50 cm⁻¹ raised to that, which understates the entropy of what is loosely bound.", "°C": [200, 300, 400], "forward": {"rev-vdW-DF2_zero_point_change_to_the_top_eV": -0.01, "rev-vdW-DF2_prefactor_over_the_top_at_300_°C_per_s": "3.6e+12", "log10_rate_constant_per_s": {"rev-vdW-DF2": [11.0, 11.3, 11.5], "r²SCAN+rVV10": [10.8, 11.1, 11.3], "optB88-vdW": [11.0, 11.3, 11.5], "RPBE": [10.8, 11.1, 11.3], "range": [0.2, 0.2, 0.2], "range_without_RPBE": [0.2, 0.2, 0.2]}}, "backward": {"rev-vdW-DF2_zero_point_change_to_the_top_eV": -0.01, "rev-vdW-DF2_prefactor_over_the_top_at_300_°C_per_s": "3.7e+12", "log10_rate_constant_per_s": {"rev-vdW-DF2": [7.8, 8.7, 9.3], "r²SCAN+rVV10": [6.7, 7.7, 8.5], "optB88-vdW": [7.8, 8.6, 9.2], "RPBE": [8.1, 8.9, 9.5], "range": [1.4, 1.2, 1.0], "range_without_RPBE": [1.1, 1.0, 0.8]}}}, "in_rev-vdW-DF2": {"apart": {"SiBr3*": "Si to 1 Ta; Br to 1 Ta", "Br*": "Br to 1 Si and 1 Ta", "SiBr2*": "Si to 1 Si and 1 Ta"}, "along_the_path": {"before": {"eV_against_the_top_on_the_structures_mesh": -0.15, "parting_Br1–Si2_Å": 2.44, "bonded": "Br to 1 Ta; Si to 1 Ta"}, "top": {"eV_against_the_top_on_the_structures_mesh": 0.0, "parting_Br1–Si2_Å": 3.13, "bonded": "Br to 1 Si and 1 Ta; Si to 1 Ta"}, "after": {"eV_against_the_top_on_the_structures_mesh": -0.17, "parting_Br1–Si2_Å": 4.14, "bonded": "Br to 1 Si and 1 Ta; Si to 1 Si and 1 Ta"}}, "at_the_top": {"bonds_to_the_slab_Å": {"Br1–Si(s)": [2.62], "Br1–Ta(s)": [2.83], "Si2–Ta(s)": [2.51]}, "own_bonds_Å": {"Si2–Br3": 2.26, "Si2–Br4": 2.26}, "bader_charge_e": -0.65, "bader_charges_e": {"Br1": -0.52, "Si2": 1.11, "Br3": -0.62, "Br4": -0.62}, "work_function_eV": {"clean": 4.94, "with_it": 5.02}, "d_band_centre_of_the_bonded_atoms_when_clean_eV": 0.62, "largest_move_of_a_slab_atom_Å": 0.18, "wavenumbers_cm-1": "49i 20 27 43 67 82 89 107 141 157 387 430", "structure_Å": "Br1 0.00 0.00 1.54; Si2 2.13 -2.28 1.73; Br3 3.50 -1.20 3.16; Br4 1.14 -3.78 3.10; Ta(s) 0.78 0.61 -1.11; Si(s) -1.70 -0.49 -0.38; Ta(s) 2.19 -2.30 -0.78"}}, "run_times": ["a search for a fragment's poses with the learned potential PET-MAD (91 atoms): 511 s on 16 vCPUs (AMD EPYC).", "a search for a step's saddles with the learned potential PET-MAD (91 atoms): 663 s on 16 vCPUs (AMD EPYC).", "rev-vdW-DF2 search for a saddle and its ends in our DFT code, with the learned potential PET-MAD choosing the steps (91 atoms): 1,186 s on 16 vCPUs (AMD EPYC).", "rev-vdW-DF2 relaxation of a slab in our DFT code (87 atoms): 36 s on 16 vCPUs (AMD EPYC).", "rev-vdW-DF2 single point on a slab in our DFT code, with a search for lower electronic states, 3 runs (87 to 91 atoms): 24 to 542 s each on 16 vCPUs (AMD EPYC).", "r²SCAN+rVV10 single point on a slab in our DFT code, with a search for lower electronic states, 2 runs (87 to 91 atoms): 135 to 285 s each on 16 vCPUs (AMD EPYC).", "optB88-vdW single point on a slab in our DFT code, with a search for lower electronic states, 2 runs (87 to 91 atoms): 43 to 90 s each on 16 vCPUs (AMD EPYC).", "RPBE single point on a slab in our DFT code, with a search for lower electronic states, 2 runs (87 to 91 atoms): 48 to 96 s each on 16 vCPUs (AMD EPYC).", "searches for saddles and their ends with a learned potential, and not DFT (91 atoms): 15 s on one shared H100.", "rev-vdW-DF2 force constants of an adsorbate by finite differences in our DFT code (91 atoms): 631 s on 16 vCPUs (AMD EPYC)."]}